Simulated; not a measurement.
{"title": "Infrared bands before and after a step. Inhibitor's displacement, on α-cristobalite SiO₂(101) with 4.9 single silanols per nm²: first SiMe₃(NMe₂) binds at O–H and loses NMe₂ as HNMe₂; and in this step SiH(NMe₂)₃ displaces the grafted silyl group, which leaves with NMe₂", "sort": "inhibitor's displacement", "process": "Steps of this sort occur in area-selective deposition. These molecules and this surface are one of many combinations that were calculated for comparison, and need not be a working process.", "equation": "O–SiMe₃* + SiH(NMe₂)₃ → O–SiH(NMe₂)₂* + SiMe₃(NMe₂)", "notation": "A star marks what is bound to the surface. The atoms before a grafted atom count the surface's hydrogens that its ligands have taken, and it may be bonded to more. Me is methyl and NMe₂ is dimethylamido.", "surface": "α-cristobalite SiO₂(101) with 4.9 single silanols per nm², carrying the product of O–H* + SiMe₃(NMe₂) → O–SiMe₃* + HNMe₂. Its Si atom is bonded to one O of the face's own", "molecules": ["SiMe₃(NMe₂), (dimethylamino)trimethylsilane (DMATMS)", "SiH(NMe₂)₃, tris(dimethylamino)silane (3DMAS)"], "method": {"structures": "The slab was cut from the bulk crystal, with two sheets of tetrahedra. Its lowest layers are held at the bulk's places, and their cut bonds are capped with H. Its top was annealed with the learned potential PET-MAD-S 1.6, and r²SCAN+rVV10 then chose among several forms. The cell has r²SCAN+rVV10's own lattice constants. A learned potential (or in a few steps a rule) proposed the step's product, and r²SCAN+rVV10 in our DFT code relaxed it and the surface before the step. Lower forms may exist. The periodic cell is 12.86 by 12.86 Å at 99°, with about 10 Å of vacuum along z. For this record each method relaxed all but the 40 held atoms again, in that same cell, by our quasi-Newton optimiser on VASP's forces, to 0.015 eV/Å unless a doubt says otherwise.", "dft": "Plane-wave PAW DFT in VASP 6.6.1, with a cutoff of 520 eV, the Γ point alone, Gaussian smearing of 0.01 eV, a dipole correction, and no spin unless a note says so. A value is r²SCAN+rVV10's unless it names another method.", "vibrations": "Each method's force constants are from central differences of its forces, at ±0.03 Å, or ±0.015 Å for an H on C, N, O, F or another H. Only the atoms whose positions are listed move: the added and the reacting groups, some other groups whose bond to H the step stretches, shortens or turns, and some of the atoms that hold them. The others are held in place, and atoms that a translation of the slab relates share their constants.", "bands": "A band gathers nearby modes with one assignment, and gives their summed intensity and their mean wavenumber, weighted by the intensities of r²SCAN+rVV10's modes. Another method's modes, and those with every moving H replaced by D, are matched by overlap, and left out where that is poor. Modes under 300 cm⁻¹ aren't given, nor the slab's own, nor most that are dark because like groups move out of phase. A band's coupling is the kinetic energy that the held neighbours would have as free masses, as a share of its own. It's stated from 4%, where the band is less sure, and the band is left out from 8%, or from 30% for a ligand's own motion. Some that are given still lie among the slab's own phonons, and would mix with them.", "assignments": "Our code makes the assignments, by each bond's share of the potential energy and the bends' kinetic energies. Shares are rough for bends, and for bonds in a ring or a bridge, so a name with a share under half is unsure too. “On” lists a group's bonded neighbours, and a dash says nothing of a bond's order. Symmetric and antisymmetric compare a bridge's bonds to like atoms, and otherwise the like bonds of the atom that is named first. A skeletal bend changes the directions of the named atom's bonds to heavy atoms. Its share is scaled down above 1100 cm⁻¹, where such motion is mostly recoil. A group is called hydrogen-bonded if its H points towards a C, N, O or F within 2.2 Å, and weakly so within 2.6 Å. Those limits are 2.3 and 2.9 Å for a heavier chalcogen or halogen, and 1.8 and 2.05 Å for a hydride. A force constant is the Cartesian one between the bond's two atoms, along the bond, and not a valence one.", "intensities": "An intensity is the usual double-harmonic one, per mole of cells, for only the named directions of the field. The normal one is from the slope of the whole cell's dipole, so it includes the slab's screening, and is that for a field in the vacuum. That slope is found from the forces in fields of ±0.1 V/Å in PBEsol, and otherwise from the displacements. The in-plane one sums both directions, from PBEsol's Born charges by perturbation theory, with no dipole correction. These are rough on so few k-points, and what their sum misses zero by is taken off the slab's own heavy atoms. ", "anharmonicity": "“With anharmonicity” is an estimate for stretches of H, which takes each bond as a Morse oscillator whose exponent is from DFT's forces at ±0.06 Å, with one exponent for all of a carbon's H. It's rough for hydrogen-bonded groups."}, "known_errors": ["Against 27 measured bands of groups on oxides and nitrides, mostly as powders or films, r²SCAN+rVV10's wavenumbers (with anharmonicity for stretches of H, and otherwise harmonic) are a median 1.5% off, or 27 cm⁻¹, with 11 too high. 25 are within 6%, and the worst is 9% off. Of 24 differences of 20 cm⁻¹ or more between like bands, 19 have the right sign, and their median error is 60%. 2 more measured bands couldn't be matched with a calculated one. 1 hadn't finished, and couldn't turn the verdict. That missed our marks, which were a median of 2.5%, nine in ten within 6%, four signs in five, and differences to 50%.", "Intensities weren't checked on surfaces. In 21 measured bands of 8 small gases, r²SCAN+rVV10's are a median 18% off, and lie between 0.7 and 1.6 times the measured ones, which are themselves unsure by 10 to 20%.", "The former's intensities of over 10 km/mol changed by a median of under 1% (at most 87%).", "The former's intensities of over 10 km/mol changed by a median 3% (at most 25%).", "Wavenumbers are unscaled, and are for this one structure at rest, with its periodic images moving in phase. Overtones, Fermi resonances, line widths, temperature, other conformers and sites, and coupling to groups that are held are all left out."], "before_the_step": {"moving_atoms": "Si₄C₃H₁₁O₃", "modes_given": "33 of 63", "bands": [{"assignment": "O–H stretch of OH on Si", "at": "O105", "modes": 1, "harmonic_per_cm": {"r²SCAN+rVV10": 3783, "rev-vdW-DF2": 3653, "PBEsol": 3652}, "with_anharmonicity_per_cm": 3595, "harmonic_with_D_per_cm": 2755, "bond_Å": {"r²SCAN+rVV10": 0.963, "rev-vdW-DF2": 0.974, "PBEsol": 0.975}, "force_constant_eV_per_Å2": 48.9}, {"assignment": "O–H stretch of weakly hydrogen-bonded OH on Si", "at": "O100", "modes": 1, "harmonic_per_cm": {"r²SCAN+rVV10": 3695, "rev-vdW-DF2": 3535, "PBEsol": 3491}, "with_anharmonicity_per_cm": 3497, "harmonic_with_D_per_cm": 2691, "bond_Å": {"r²SCAN+rVV10": 0.968, "rev-vdW-DF2": 0.981, "PBEsol": 0.985}, "force_constant_eV_per_Å2": 47.1, "hydrogen_bond": "2.30 Å from H to O"}, {"assignment": "antisymmetric C–H stretch of CH₃ on Si", "at": "C113 C117 C121", "modes": 6, "harmonic_per_cm": {"r²SCAN+rVV10": 3094, "rev-vdW-DF2": 3010, "PBEsol": 3036}, "range_per_cm": [3089, 3098], "by_field_per_cm": {"normal": 3097, "in_plane": 3091}, "with_anharmonicity_per_cm": 2968, "harmonic_with_D_per_cm": 2288, "normal_intensity_km_per_mol": {"r²SCAN+rVV10": 17, "rev-vdW-DF2": 14, "PBEsol": 7.7}, "in_plane_intensity_km_per_mol": {"PBEsol": 15}, "bond_Å": {"r²SCAN+rVV10": 1.095, "rev-vdW-DF2": 1.103, "PBEsol": 1.104}, "force_constant_eV_per_Å2": 30.0}, {"assignment": "symmetric C–H stretch of CH₃ on Si", "at": "C113 C117 C121", "modes": 3, "harmonic_per_cm": {"r²SCAN+rVV10": 3008, "rev-vdW-DF2": 2931, "PBEsol": 2945}, "with_anharmonicity_per_cm": 2882, "harmonic_with_D_per_cm": 2162, "normal_intensity_km_per_mol": {"r²SCAN+rVV10": 2.2, "rev-vdW-DF2": 2.5, "PBEsol": 1.6}, "in_plane_intensity_km_per_mol": {"PBEsol": 6.8}, "bond_Å": {"r²SCAN+rVV10": 1.095, "rev-vdW-DF2": 1.103, "PBEsol": 1.104}, "force_constant_eV_per_Å2": 30.0}, {"assignment": "antisymmetric deformation of CH₃ on Si", "at": "C113 C117 C121", "modes": 6, "harmonic_per_cm": {"r²SCAN+rVV10": 1455, "rev-vdW-DF2": 1414, "PBEsol": 1388}, "range_per_cm": [1434, 1465], "by_field_per_cm": {"normal": 1460, "in_plane": 1449}, "harmonic_with_D_per_cm": 1049, "in_plane_intensity_km_per_mol": {"PBEsol": 6.0}}, {"assignment": "umbrella of CH₃ on Si", "at": "C113 C117 C121", "modes": 3, "harmonic_per_cm": {"r²SCAN+rVV10": 1272, "rev-vdW-DF2": 1243, "PBEsol": 1216}, "range_per_cm": [1268, 1279], "harmonic_with_D_per_cm": 1013, "normal_intensity_km_per_mol": {"r²SCAN+rVV10": 19, "rev-vdW-DF2": 17, "PBEsol": 21}, "in_plane_intensity_km_per_mol": {"PBEsol": 97}}, {"assignment": "antisymmetric Si–O stretch of O on two Si", "at": "O98", "modes": 1, "harmonic_per_cm": {"r²SCAN+rVV10": 1084, "rev-vdW-DF2": 1041, "PBEsol": 1055}, "harmonic_with_D_per_cm": 1084, "bond_Å": {"r²SCAN+rVV10": 1.626, "rev-vdW-DF2": 1.64, "PBEsol": 1.637}, "force_constant_eV_per_Å2": 25.6}, {"assignment": "bend of OH on Si", "at": "O100", "share_percent": 63, "mixed_with": "Si–O stretch of OH on Si (19%); motion of the slab's own bonds (17%)", "modes": 1, "harmonic_per_cm": {"r²SCAN+rVV10": 980, "rev-vdW-DF2": 974, "PBEsol": 988}, "normal_intensity_km_per_mol": {"r²SCAN+rVV10": 1.2, "rev-vdW-DF2": 4.7, "PBEsol": 5.2}}, {"assignment": "Si–O stretch of OH on Si", "at": "O105", "share_percent": 51, "mixed_with": "bend of OH on Si (26%); motion of the slab's own bonds (23%)", "modes": 1, "harmonic_per_cm": {"r²SCAN+rVV10": 952, "rev-vdW-DF2": 928, "PBEsol": 928}, "bond_Å": {"r²SCAN+rVV10": 1.63, "rev-vdW-DF2": 1.645, "PBEsol": 1.643}, "force_constant_eV_per_Å2": 26.3}, {"assignment": "Si–O stretch of OH on Si", "at": "O100 O105", "share_percent": 55, "mixed_with": "bend of OH on Si (22%); motion of the slab's own bonds (17%)", "modes": 2, "harmonic_per_cm": {"r²SCAN+rVV10": 902, "rev-vdW-DF2": 876, "PBEsol": 884}, "range_per_cm": [892, 910], "by_field_per_cm": {"normal": 907, "in_plane": 897}, "bond_Å": {"r²SCAN+rVV10": 1.631, "rev-vdW-DF2": 1.645, "PBEsol": 1.643}, "force_constant_eV_per_Å2": 26.1}, {"assignment": "rock of CH₃ on Si", "at": "C113 C117 C121", "share_percent": 71, "modes": 3, "harmonic_per_cm": {"r²SCAN+rVV10": 858, "rev-vdW-DF2": 841, "PBEsol": 831}, "range_per_cm": [852, 875], "by_field_per_cm": {"normal": 873, "in_plane": 857}}, {"assignment": "rock of CH₃ on Si", "at": "C113 C117 C121", "share_percent": 58, "mixed_with": "antisymmetric Si–C stretch of CH₃ on Si (28%)", "modes": 2, "harmonic_per_cm": {"r²SCAN+rVV10": 762, "rev-vdW-DF2": 747, "PBEsol": 739}, "range_per_cm": [758, 767], "harmonic_with_D_per_cm": 621, "normal_intensity_km_per_mol": {"r²SCAN+rVV10": 0.1, "rev-vdW-DF2": 0.2, "PBEsol": 0.1}}, {"assignment": "rock of CH₃ on Si", "at": "C113 C117 C121", "share_percent": 51, "mixed_with": "antisymmetric Si–C stretch of CH₃ on Si (23%); motion of the slab's own bonds (19%)", "coupling_percent": 21, "modes": 2, "harmonic_per_cm": {"r²SCAN+rVV10": 665, "rev-vdW-DF2": 659, "PBEsol": 641}, "range_per_cm": [665, 694], "harmonic_with_D_per_cm": 501, "normal_intensity_km_per_mol": {"r²SCAN+rVV10": 1.8, "rev-vdW-DF2": 0.2, "PBEsol": 0.1}}, {"assignment": "symmetric Si–C stretch of CH₃ on Si", "at": "C113 C117 C121", "share_percent": 72, "mixed_with": "symmetric Si–O stretch of O on two Si (16%)", "coupling_percent": 10, "modes": 1, "harmonic_per_cm": {"r²SCAN+rVV10": 600, "rev-vdW-DF2": 579, "PBEsol": 586}, "harmonic_with_D_per_cm": 545, "bond_Å": {"r²SCAN+rVV10": 1.86, "rev-vdW-DF2": 1.871, "PBEsol": 1.864}, "force_constant_eV_per_Å2": 15.3}], "strongest_left_out_for_their_coupling": ["torsion of OH on Si", "antisymmetric Si–C stretch of CH₃ on Si", "symmetric Si–O stretch of O on two Si", "skeletal bend at Si on three C and O"]}, "after_the_step": {"moving_atoms": "Si₄C₄H₁₅N₂O₃", "modes_given": "49 of 84", "bands": [{"assignment": "O–H stretch of hydrogen-bonded OH on Si", "at": "O100", "modes": 1, "harmonic_per_cm": {"r²SCAN+rVV10": 3551, "rev-vdW-DF2": 3363, "PBEsol": 3221}, "with_anharmonicity_per_cm": 3331, "harmonic_with_D_per_cm": 2588, "bond_Å": {"r²SCAN+rVV10": 0.976, "rev-vdW-DF2": 0.99, "PBEsol": 0.999}, "force_constant_eV_per_Å2": 43.8, "hydrogen_bond": "2.05 Å from H to O"}, {"assignment": "antisymmetric C–H stretch of CH₃ on N", "at": "C127 C129 C145 C147", "modes": 4, "harmonic_per_cm": {"r²SCAN+rVV10": 3103, "rev-vdW-DF2": 3020, "PBEsol": 3027}, "range_per_cm": [3087, 3125], "by_field_per_cm": {"normal": 3094, "in_plane": 3104}, "with_anharmonicity_per_cm": 2971, "harmonic_with_D_per_cm": 2298, "normal_intensity_km_per_mol": {"r²SCAN+rVV10": 6.7, "rev-vdW-DF2": 5.7, "PBEsol": 6.1}, "in_plane_intensity_km_per_mol": {"PBEsol": 49}, "bond_Å": {"r²SCAN+rVV10": 1.092, "rev-vdW-DF2": 1.101, "PBEsol": 1.103}, "force_constant_eV_per_Å2": 30.0}, {"assignment": "antisymmetric C–H stretch of CH₃ on N", "at": "C127 C129 C145 C147", "modes": 4, "harmonic_per_cm": {"r²SCAN+rVV10": 3019, "rev-vdW-DF2": 2931, "PBEsol": 2952}, "range_per_cm": [3004, 3047], "by_field_per_cm": {"normal": 3008, "in_plane": 3025}, "with_anharmonicity_per_cm": 2888, "harmonic_with_D_per_cm": 2235, "normal_intensity_km_per_mol": {"r²SCAN+rVV10": 55, "rev-vdW-DF2": 54, "PBEsol": 40}, "in_plane_intensity_km_per_mol": {"PBEsol": 81}, "bond_Å": {"r²SCAN+rVV10": 1.097, "rev-vdW-DF2": 1.107, "PBEsol": 1.108}, "force_constant_eV_per_Å2": 28.5}, {"assignment": "symmetric C–H stretch of CH₃ on N", "at": "C127 C129 C145 C147", "modes": 4, "harmonic_per_cm": {"r²SCAN+rVV10": 2968, "rev-vdW-DF2": 2886, "PBEsol": 2900}, "range_per_cm": [2962, 2976], "by_field_per_cm": {"normal": 2971, "in_plane": 2966}, "with_anharmonicity_per_cm": 2836, "harmonic_with_D_per_cm": 2132, "normal_intensity_km_per_mol": {"r²SCAN+rVV10": 55, "rev-vdW-DF2": 60, "PBEsol": 67}, "in_plane_intensity_km_per_mol": {"PBEsol": 130}, "bond_Å": {"r²SCAN+rVV10": 1.098, "rev-vdW-DF2": 1.107, "PBEsol": 1.108}, "force_constant_eV_per_Å2": 28.3}, {"assignment": "O–H stretch of hydrogen-bonded OH on Si", "at": "O105", "modes": 1, "harmonic_per_cm": {"r²SCAN+rVV10": 2756, "rev-vdW-DF2": 2593, "PBEsol": 2168}, "harmonic_with_D_per_cm": 2026, "bond_Å": {"r²SCAN+rVV10": 1.014, "rev-vdW-DF2": 1.03, "PBEsol": 1.063}, "force_constant_eV_per_Å2": 28.0, "hydrogen_bond": "1.67 Å from H to N"}, {"assignment": "Si–H stretch of SiH on two N and O", "at": "Si125", "modes": 1, "harmonic_per_cm": {"r²SCAN+rVV10": 2256, "rev-vdW-DF2": 2195, "PBEsol": 2195}, "with_anharmonicity_per_cm": 2180, "harmonic_with_D_per_cm": 1622, "normal_intensity_km_per_mol": {"r²SCAN+rVV10": 0.3, "rev-vdW-DF2": 0.1, "PBEsol": 210}, "in_plane_intensity_km_per_mol": {"PBEsol": 680}, "bond_Å": {"r²SCAN+rVV10": 1.477, "rev-vdW-DF2": 1.486, "PBEsol": 1.49}, "force_constant_eV_per_Å2": 16.8}, {"assignment": "antisymmetric deformation of CH₃ on N", "at": "C127 C129 C145 C147", "modes": 8, "harmonic_per_cm": {"r²SCAN+rVV10": 1494, "rev-vdW-DF2": 1450, "PBEsol": 1428}, "range_per_cm": [1462, 1522], "harmonic_with_D_per_cm": 1073}, {"assignment": "umbrella of CH₃ on N", "at": "C127 C129 C145 C147", "modes": 4, "harmonic_per_cm": {"r²SCAN+rVV10": 1448, "rev-vdW-DF2": 1408, "PBEsol": 1384}, "range_per_cm": [1430, 1463], "harmonic_with_D_per_cm": 1098, "normal_intensity_km_per_mol": {"r²SCAN+rVV10": 0.4, "rev-vdW-DF2": 1.3, "PBEsol": 1.4}, "in_plane_intensity_km_per_mol": {"PBEsol": 11}}, {"assignment": "rock of CH₃ on N", "at": "C127 C129", "share_percent": 47, "mixed_with": "antisymmetric deformation of CH₃ on N (22%); Si–N stretch of N on two C and Si (15%)", "modes": 1, "harmonic_per_cm": {"r²SCAN+rVV10": 1329, "rev-vdW-DF2": 1289, "PBEsol": 1286}, "normal_intensity_km_per_mol": {"r²SCAN+rVV10": 9.0, "rev-vdW-DF2": 8.5, "PBEsol": 14}, "in_plane_intensity_km_per_mol": {"PBEsol": 69}}, {"assignment": "rock of CH₃ on N", "at": "C145 C147", "share_percent": 61, "mixed_with": "antisymmetric deformation of CH₃ on N (17%)", "modes": 1, "harmonic_per_cm": {"r²SCAN+rVV10": 1284, "rev-vdW-DF2": 1244, "PBEsol": 1237}, "normal_intensity_km_per_mol": {"r²SCAN+rVV10": 12, "rev-vdW-DF2": 11, "PBEsol": 74}, "in_plane_intensity_km_per_mol": {"PBEsol": 1.8}}, {"assignment": "antisymmetric N–C stretch of CH₃ on N", "at": "C127 C129 C145 C147", "share_percent": 59, "mixed_with": "rock of CH₃ on N (22%)", "modes": 2, "harmonic_per_cm": {"r²SCAN+rVV10": 1191, "rev-vdW-DF2": 1166, "PBEsol": 1194}, "range_per_cm": [1169, 1201], "by_field_per_cm": {"normal": 1180, "in_plane": 1193}, "harmonic_with_D_per_cm": 1186, "bond_Å": {"r²SCAN+rVV10": 1.456, "rev-vdW-DF2": 1.461, "PBEsol": 1.454}, "force_constant_eV_per_Å2": 20.5}, {"assignment": "rock of CH₃ on N", "at": "C127 C129 C145 C147", "share_percent": 73, "modes": 5, "harmonic_per_cm": {"r²SCAN+rVV10": 1133, "rev-vdW-DF2": 1108}, "range_per_cm": [1089, 1183], "by_field_per_cm": {"normal": 1132, "in_plane": 1139}, "harmonic_with_D_per_cm": 868}, {"assignment": "antisymmetric Si–O stretch of O on two Si", "at": "O98", "share_percent": 58, "mixed_with": "rock of CH₃ on N (23%)", "modes": 1, "harmonic_per_cm": {"r²SCAN+rVV10": 1109, "rev-vdW-DF2": 1076, "PBEsol": 1085}, "bond_Å": {"r²SCAN+rVV10": 1.622, "rev-vdW-DF2": 1.635, "PBEsol": 1.63}, "force_constant_eV_per_Å2": 25.9}, {"assignment": "bend of OH on Si", "at": "O105", "share_percent": 39, "mixed_with": "antisymmetric Si–O stretch of O on two Si (18%)", "modes": 1, "harmonic_per_cm": {"r²SCAN+rVV10": 1081, "rev-vdW-DF2": 1056}, "normal_intensity_km_per_mol": {"r²SCAN+rVV10": 2.0, "rev-vdW-DF2": 66}}, {"assignment": "rock of CH₃ on N", "at": "C145 C147", "share_percent": 66, "mixed_with": "antisymmetric N–C stretch of CH₃ on N (25%)", "modes": 1, "harmonic_per_cm": {"r²SCAN+rVV10": 1073, "rev-vdW-DF2": 1043, "PBEsol": 1033}, "harmonic_with_D_per_cm": 836}, {"assignment": "bend of OH on Si", "at": "O100", "share_percent": 60, "modes": 1, "harmonic_per_cm": {"r²SCAN+rVV10": 1029, "rev-vdW-DF2": 1033, "PBEsol": 1063}}, {"assignment": "symmetric N–C stretch of CH₃ on N", "at": "C127 C129", "share_percent": 39, "mixed_with": "rock of CH₃ on N (28%); Si–N stretch of N on two C and Si (17%)", "modes": 1, "harmonic_per_cm": {"r²SCAN+rVV10": 1019, "rev-vdW-DF2": 990, "PBEsol": 1000}, "harmonic_with_D_per_cm": 856, "bond_Å": {"r²SCAN+rVV10": 1.452, "rev-vdW-DF2": 1.457, "PBEsol": 1.448}, "force_constant_eV_per_Å2": 21.0}, {"assignment": "torsion of OH on Si", "at": "O105", "share_percent": 48, "modes": 1, "harmonic_per_cm": {"r²SCAN+rVV10": 1011, "rev-vdW-DF2": 1005}, "normal_intensity_km_per_mol": {"r²SCAN+rVV10": 1.4, "rev-vdW-DF2": 20}}, {"assignment": "Si–O stretch of OH on Si", "at": "O105", "modes": 1, "harmonic_per_cm": {"r²SCAN+rVV10": 974, "rev-vdW-DF2": 941, "PBEsol": 968}, "harmonic_with_D_per_cm": 970, "bond_Å": {"r²SCAN+rVV10": 1.61, "rev-vdW-DF2": 1.624, "PBEsol": 1.617}, "force_constant_eV_per_Å2": 27.9}, {"assignment": "symmetric N–C stretch of CH₃ on N", "at": "C145 C147", "share_percent": 52, "mixed_with": "torsion of OH on Si (19%)", "modes": 1, "harmonic_per_cm": {"r²SCAN+rVV10": 950, "rev-vdW-DF2": 927, "PBEsol": 940}, "bond_Å": {"r²SCAN+rVV10": 1.466, "rev-vdW-DF2": 1.472, "PBEsol": 1.466}, "force_constant_eV_per_Å2": 19.3}, {"assignment": "Si–O stretch of OH on Si", "at": "O100", "modes": 1, "harmonic_per_cm": {"r²SCAN+rVV10": 913, "rev-vdW-DF2": 883, "PBEsol": 896}, "harmonic_with_D_per_cm": 914, "bond_Å": {"r²SCAN+rVV10": 1.631, "rev-vdW-DF2": 1.644, "PBEsol": 1.64}, "force_constant_eV_per_Å2": 25.7}, {"assignment": "bend of SiH on two N and O", "at": "Si125", "modes": 1, "harmonic_per_cm": {"r²SCAN+rVV10": 889, "rev-vdW-DF2": 857, "PBEsol": 837}}, {"assignment": "bend of SiH on two N and O", "at": "Si125", "share_percent": 68, "modes": 1, "harmonic_per_cm": {"r²SCAN+rVV10": 842, "rev-vdW-DF2": 809, "PBEsol": 794}}, {"assignment": "antisymmetric Si–N stretch of N on two C and Si", "at": "N128 N146", "share_percent": 47, "mixed_with": "symmetric N–C stretch of CH₃ on N (30%)", "coupling_percent": 7, "modes": 1, "harmonic_per_cm": {"r²SCAN+rVV10": 707, "rev-vdW-DF2": 685, "PBEsol": 689}, "bond_Å": {"r²SCAN+rVV10": 1.718, "rev-vdW-DF2": 1.732, "PBEsol": 1.731}, "force_constant_eV_per_Å2": 21.4}, {"assignment": "symmetric Si–N stretch of N on two C and Si", "at": "N128 N146", "share_percent": 47, "mixed_with": "symmetric N–C stretch of CH₃ on N (22%)", "modes": 1, "harmonic_per_cm": {"r²SCAN+rVV10": 620, "rev-vdW-DF2": 597, "PBEsol": 597}, "harmonic_with_D_per_cm": 559, "normal_intensity_km_per_mol": {"r²SCAN+rVV10": 0.1, "rev-vdW-DF2": 0.6, "PBEsol": 0.0}, "bond_Å": {"r²SCAN+rVV10": 1.732, "rev-vdW-DF2": 1.748, "PBEsol": 1.75}, "force_constant_eV_per_Å2": 19.6}], "strongest_left_out_for_their_coupling": ["symmetric Si–O stretch of O on two Si", "skeletal bend at SiH on two N and O", "torsion of OH on Si", "skeletal bend at N on two C and Si"]}, "difference_spectrum": {"about": "r²SCAN+rVV10's harmonic spectrum of the moving groups alone, after the step less before, for a field along the normal, with Gaussian lines 20 cm⁻¹ wide at half height. These are its largest peaks above 1050 cm⁻¹ that come from the bands given, each as the km/mol of one line of the same height. A band that only shifts makes a loss beside a gain, though one of the two can be too low or too weak to be listed. Gases aren't included. Nor are any groups that were held, whose intensities can change by as much or more, as an adsorbate screens or turns them.", "peaks": [{"per_cm": 3783, "mostly": "O–H stretch of OH on Si"}, {"per_cm": 3695, "mostly": "O–H stretch of weakly hydrogen-bonded OH on Si"}, {"per_cm": 3551, "mostly": "O–H stretch of hydrogen-bonded OH on Si"}, {"per_cm": 3099, "loss": 10, "mostly": "antisymmetric C–H stretch of CH₃ on Si"}, {"per_cm": 3004, "gain": 47, "mostly": "antisymmetric C–H stretch of CH₃ on N"}, {"per_cm": 2972, "gain": 44, "mostly": "symmetric C–H stretch of CH₃ on N"}, {"per_cm": 2756, "mostly": "O–H stretch of hydrogen-bonded OH on Si"}, {"per_cm": 1506, "gain": 9.4, "mostly": "antisymmetric deformation of CH₃ on N"}, {"per_cm": 1270, "loss": 12, "mostly": "umbrella of CH₃ on Si"}, {"per_cm": 1171, "mostly": "antisymmetric N–C stretch of CH₃ on N"}, {"per_cm": 1111, "mostly": "antisymmetric Si–O stretch of O on two Si"}, {"per_cm": 1084, "mostly": "antisymmetric Si–O stretch of O on two Si"}], "held_groups": "By PBEsol's forces in fields of ±0.1 V/Å, and with each bond as a local mode, the held bonds' stretches' summed normal intensity goes from 21 to 18 km/mol for 5 O–H."}, "run_times": ["r²SCAN+rVV10 relaxation in VASP, after a rough warm-up in PBEsol, 2 runs (124 to 131 atoms): 884 to 1,143 s each on 32 vCPUs (AMD EPYC).", "r²SCAN+rVV10 force constants and dipole derivatives by finite differences in VASP, after a rough warm-up in PBEsol, 18 runs (124 to 131 atoms): 1,273 to 8,468 s each on 32 vCPUs (AMD EPYC, Intel Xeon).", "rev-vdW-DF2 relaxation in VASP, after a rough warm-up in PBEsol, 2 runs (124 to 131 atoms): 1,620 to 1,733 s each on 16 vCPUs (AMD EPYC).", "rev-vdW-DF2 force constants and dipole derivatives by finite differences in VASP, after a rough warm-up in PBEsol, 12 runs (124 to 131 atoms): 945 to 8,741 s each on 16 vCPUs (AMD EPYC, Intel Xeon).", "PBEsol relaxation in VASP, after a rough warm-up in PBEsol, 2 runs (124 to 131 atoms): 1,532 to 1,698 s each on 16 vCPUs (AMD EPYC).", "PBEsol force constants and dipole derivatives by finite differences in VASP, after a rough warm-up in PBEsol, 12 runs (124 to 131 atoms): 412 to 4,046 s each on 16 vCPUs (AMD EPYC, Intel Xeon).", "PBEsol Born charges by perturbation theory in VASP, after a rough warm-up in PBEsol, 2 runs (124 to 131 atoms): 3,126 to 3,588 s each on 16 vCPUs (AMD EPYC, Intel Xeon).", "PBEsol forces in two fields along the normal in VASP, after a rough warm-up in PBEsol, 2 runs (124 to 131 atoms): 406 to 557 s each on 16 vCPUs (AMD EPYC)."]}